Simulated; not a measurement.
{"formula": "AcScMoO6", "space_group": "P312", "property": "refractive index and optical absorption", "method": {"name": "r²SCAN by independent particles, moved to HSE06's gap, without excitons, local fields, phonons or spin–orbit coupling", "program": "dft", "known_error": "In our tests on 54 crystals with direct gaps over 1.2 eV, it missed the refractive index measured below the gap by 3% on average, while Abbe numbers were about a quarter too high, and absorption near the edge was often only half the measured."}, "notes": ["The onsets share the error of HSE06's gap. In our tests on 25 oxides of early transition metals to which it gave 2 to 4 eV, HSE06 missed the measured gap, mostly an edge of absorption, by 0.4 eV on average, and was usually too wide.", "The remaining notes are on the crystal's structure and ground state.", "The gap in r²SCAN is typically 20 to 30% too narrow, by our tests."], "caution": "Some of these results are doubtful; see the notes after them.", "structure": {"cell": {"a": 5.329, "c": 5.283}, "sites": [["Sc", "1a", 0, 0, 0], ["Ac", "1d", "1/3", "2/3", 0.5], ["Mo", "1e", "2/3", "1/3", 0], ["O", "6l", 0.3565, 0.0549, 0.7924]], "relaxed_in": "r²SCAN", "starting_structure": "a calculated one from the Alexandria database"}, "values": {"refractive_index_at_long_wavelengths": 2.15, "electronic_permittivity": 4.6, "refractive_index_at_589_nm": 2.23, "refractive_index_at_589_nm_by_polarisation": {"across c": 2.24, "along c": 2.2}, "birefringence_at_long_wavelengths": 0.04, "birefringence_at_589_nm": 0.043, "abbe_number": 19, "onset_of_direct_absorption_at_1_per_μm_eV": 4.2, "onset_above_band_gap_eV": 0.33, "onset_of_direct_absorption_at_10_per_μm_eV": 4.43, "direct_absorption_at_589_nm_per_μm": 0, "efficiency_of_an_ideal_solar_cell_0.5_μm_thick_by_direct_absorption_percent": 0.0}, "ground_state": {"method": "r²SCAN", "program": "dft", "energy_above_hull_meV_per_atom": 48, "magnetic_order": "none"}, "notes_on_the_results": {"notes": ["Every transition is moved up by 1.00 eV, which makes the least direct gap 3.87 eV, as in HSE06. That is also its band gap.", "The transition across r²SCAN's least direct gap, at Γ, is forbidden or nearly so: its Kane energy 2|p|²/m is under 0.01 eV. The first transition at that point whose mean Kane energy is 1 eV or more lies 0.82 eV higher.", "Direct absorption that is under 1 per μm, but can still matter in a thick piece, begins at the least direct gap of 3.87 eV.", "The polarisations' onsets lie close together: their spread, from where one reaches 1 per μm to where all do, is 0.01 eV.", "Up to 11 eV, the mean ε₂, smoothed by 0.1 eV, has peaks of 8.1 at 4.9 eV, 2.8 at 6.6 eV, 5.2 at 8.6 eV and 5.6 at 10.3 eV.", "Spin–orbit coupling, which is left out, narrows the least direct gap by 0.06 eV, and may move the onsets by as much."]}, "run_times": {"this_property": ["HSE06 single point with band energies (9 atoms, 81 k-points, bands at 6 k-points): 39 s on 16 vCPUs (Intel Xeon).", "r²SCAN single point with independent-particle optics, 2 runs (9 atoms, 150 k-points): 33 s (1 k-point for the optics, 37 empty bands) and 2.8 min (51 empty bands, k·p interpolation between the k-points) on 4 vCPUs (Intel Xeon).", "Together these used 24 vCPU-minutes."]}}